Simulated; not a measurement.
{"formula": "HgIn2PaI6", "space_group": "R3", "property": "electric field gradients and quadrupole couplings", "method": {"name": "r²SCAN+rVV10", "program": "dft", "known_error": "These runs use the DFT code's usual PAW data, as the ground state did."}, "notes": ["The gradients are for atoms at rest. Vzz is the tensor's principal value of largest size. A coupling is the size of eQVzz/h, for the isotope's tabulated quadrupole moment Q (Stone, IAEA, INDC(NDS)-0833, 2021). A site's number counts its element's sites in the structure's order.", "Spin–orbit coupling is left out, which can move the gradients at and beside Hg, In, Pa and I. In our tests it moved some heavy elements' by next to nothing, and Bi's in Bi₂Se₃ by over half.", "We haven't compared a gradient at Hg with measurement, so the known error doesn't cover it.", "The gradients are those of the magnetic state, whose order, uneven filling of the orbitals or slight distortion can give a site a gradient or an asymmetry that the structure's symmetry forbids. Where it makes a site's atoms differ, the largest is given. An NQR line leaves out the hyperfine field of that order, which would split it.", "The remaining notes are on the crystal's structure and ground state.", "Few compounds of Pa have been made, so a missing competing phase is likelier than usual.", "A partly filled 5f shell has several states in r²SCAN, and a calculation can end in one that is up to 0.1 eV per atom above the lowest, with another gap and another ranking of the magnetic orders.", "r²SCAN puts the filled 5f levels of protactinium too high and the empty ones too low, so the real gap may be much wider than r²SCAN's, as it was by 1.5 to 2 eV in our tests of three dioxides.", "With spin–orbit coupling a gap in r²SCAN+rVV10 is usually too narrow, so it needn't be nearer the real one than the gap without.", "r²SCAN+rVV10 can choose the wrong magnetic order, or give one to a crystal that really has none."], "caution": "The crystal's structure or ground state is in some doubt; see the notes after the results.", "structure": {"cell": {"a": 8.22, "c": 23.774}, "sites": [["Hg", "3a", 0, 0, 0], ["In", "3a", 0, 0, 0.1405], ["In", "3a", 0, 0, 0.6695], ["Pa", "3a", 0, 0, 0.4989], ["I", "9b", 0.0508, 0.3208, 0.4248], ["I", "9b", 0.0535, 0.7159, 0.2373]], "relaxed_in": "r²SCAN+rVV10", "starting_structure": "a calculated one from the Alexandria database"}, "values": {"sites": {"Hg": {"Vzz_1e21_V_per_m2": -1.44, "asymmetry": 0.0, "Vzz_axis": "along c (towards a neighbouring In)", "isotope": "201Hg", "quadrupole_coupling_size_MHz": 13.5, "highest_NQR_line_MHz": 6.75}, "In1": {"Vzz_1e21_V_per_m2": -1.25, "asymmetry": 0.0, "isotope": "115In", "quadrupole_coupling_size_MHz": 23.3, "highest_NQR_line_MHz": 3.89}, "In2": {"Vzz_1e21_V_per_m2": -3.08, "asymmetry": 0.0, "isotope": "115In", "quadrupole_coupling_size_MHz": 57.4, "highest_NQR_line_MHz": 9.57}, "Pa": {"Vzz_1e21_V_per_m2": null}, "I1": {"Vzz_1e21_V_per_m2": -16.1, "asymmetry": 0.76, "isotope": "127I", "quadrupole_coupling_size_MHz": 268, "highest_NQR_line_MHz": 73.8}, "I2": {"Vzz_1e21_V_per_m2": -14.9, "asymmetry": 0.46, "isotope": "127I", "quadrupole_coupling_size_MHz": 248, "highest_NQR_line_MHz": 71.6}}}, "ground_state": {"method": "r²SCAN+rVV10", "program": "dft", "energy_above_hull_meV_per_atom": 91, "magnetic_order": "ferromagnetic", "kind_of_order_is_decided_in_this_method": false}, "notes_on_the_results": {"notes": ["In 10²¹ V/m², Vzz comes out as +1.28 (asymmetry 0.00) at Pa. That isn't given as a value, since the f shell may be partly filled, and this calculation can't be relied on for which of its orbitals are filled.", "The remaining notes are on the crystal's structure and ground state.", "The ground state's moments on protactinium are the spins alone, without the orbital moments that spin–orbit coupling brings. The real moments on protactinium, and their order, may be quite different, or they may vanish.", "The magnetic order is undecided, since the lowest states are too close to rank with confidence. The spins lie 8.2 Å or more apart and hardly couple, so they would be paramagnetic at all but the lowest temperatures."]}, "run_times": {"this_property": ["r²SCAN+rVV10 single point with electric field gradients (10 atoms, 128 k-points, spin-polarised): 7.3 min on 4 vCPUs (Intel Xeon)."]}}